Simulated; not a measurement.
{"formula": "NaBa4Sb3O12", "space_group": "Im-3m", "property": "the electronic and static permittivities, Born charges and optical vibrations at Γ", "method": {"name": "the dielectric response, starting from the crystal as relaxed in B3LYP", "program": "our DFT code", "run_in": "B3LYP", "as_run": ["Our DFT code calculated the response to a field and the vibrations at Γ by perturbation theory in B3LYP, for the relaxed crystal. The force constants come from a coarser k-mesh than usual, and are corrected by the change that r²SCAN shows between the two."], "by_quantity": ["birefringence: B3LYP, of the electrons alone, at long wavelengths; in size", "refractive index: B3LYP, of the electrons alone, at long wavelengths"], "in_general": "Perturbation theory gives the electronic permittivity and, except in most magnets, the Born charges. Where it can't take the ground state's functional, another stands in. Harmonic vibrations give the ions' part. Against measurements, r²SCAN's electronic permittivity was typically 5% off (HSE06's 2%), at worst 31% high or 66% low, and the top frequency 3%. Across 120 crystals, r²SCAN's static permittivity was typically 4% off below 20, and 21% above. Our DFT code gives the electrons' response and force constants. A repeat uses VASP. Our own scripts take slopes where runs give only forces or Berry phases, impose symmetry and sum rules, find the modes, and apply Gonze and Lee's formulas."}, "notes": ["Our DFT code calculated the response to a field and the vibrations at Γ by perturbation theory in B3LYP, for the relaxed crystal. The force constants come from a coarser k-mesh than usual, and are corrected by the change that r²SCAN shows between the two."], "values": {"electronic_permittivity": 3.81, "static_permittivity": 33.7, "refractive_index": 1.951, "birefringence": 0, "lowest_optical_vibration_at_Γ_in_cm⁻¹": 55, "highest_vibration_at_Γ_without_the_longitudinal_shift_in_cm⁻¹": 734, "highest_vibration_at_Γ_with_the_longitudinal_shift_in_cm⁻¹": 758}, "structure": {"cell": {"a": 8.386}, "sites": [["Na", "2a", 0, 0, 0], ["Ba", "8c", 0.25, 0.25, 0.25], ["Sb", "6b", 0, 0.5, 0.5], ["O", "12d", 0.25, 0, 0.5], ["O", "12e", 0.2741, 0, 0]], "relaxed_in": "B3LYP", "starting_structure": "a measured one from the Crystallography Open Database"}, "notes_on_the_results": {"notes": ["Electronic permittivity ε∞, with the ions held: 3.81. Well below the gap and above the vibrations, the mean gives a refractive index of 1.951.", "Born charges in e, as means over directions: Na +1.26, Ba +2.72 (principal values +2.28, +2.94 and +2.94), Sb +4.92 (principal values +3.30, +5.72 and +5.72), O1 −2.48 (principal values −4.01, −1.71 and −1.71), O2 −2.00.", "Static permittivity, with the ions free and the cell held: 33.7. Of the 29.9 that the ions add to the mean, 7.36 comes from the vibration at 187 cm⁻¹ (kinetic energy 75% O and 23% Sb), 6.99 from that at 120 cm⁻¹ (61% Ba, 19% O and 18% Sb) and 6.96 from that at 84 cm⁻¹ (82% Ba). The polar vibrations' mean frequency, weighted by what each adds and taken over inverse squares, is 123 cm⁻¹.", "Optical vibrations at Γ, without the longitudinal shift, run from 55 to 734 cm⁻¹, and number 57. The lowest one's kinetic energy is 100% Ba, and the highest one's 84% O and 16% Sb. With the field that a long polar wave brings, the highest frequency in any direction is 758 cm⁻¹."]}, "run_times": {"this_calculation": ["Our DFT code, B3LYP DFPT Γ-point phonons with their ground state (20 atoms, 3×3×3 k-mesh): 8.6 min on 32 vCPUs (AMD EPYC).", "Our DFT code, r²SCAN DFPT Γ-point phonons with their ground state, 2 runs (20 atoms): 68 s (3×3×3 k-mesh) and 3.5 min (4×4×4 k-mesh) on 16 vCPUs (AMD EPYC).", "Our DFT code, B3LYP single point (20 atoms, 3×3×3 k-mesh): 32 s on 16 vCPUs (AMD EPYC).", "Our DFT code, B3LYP DFPT permittivity and Born charges with their ground state (20 atoms, 3×3×3 k-mesh): 50 s on 32 vCPUs (AMD EPYC).", "Together these used 6.4 vCPU-hours."]}}